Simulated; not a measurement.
{"series": "Core levels after a step on hydroxylated anatase TiO₂(001), with 4.7 terminal OH per nm²: AlL₃ binds at O–H and loses L as HL", "what_changes": "the ligand L", "about": "These values are gathered from the members' own records, and the series may have further members that aren't given here. A pair of members is compared in the methods that have both. The methods disagree on it if two put it in opposite orders, each by more than any stated margin, and it's otherwise too close to tell if one is within that margin. Signs are counted likewise. A percentage is null where the mean size is within the margin. Agreement between methods doesn't show that they're right.", "quantities": [{"quantity": "Al 2p3/2 binding energy from the clean face's vacuum level, in eV", "methods_and_checks": ["Plane-wave PAW DFT in VASP 6.6.1, as the difference of total energies with and without a core hole, corrected on a surface for the hole's periodic images. Each functional takes the same structure, which r²SCAN+rVV10 in our DFT code relaxed, mostly from a learned potential's proposal. Each element's binding energies are tied to one measured line, so the functionals' agreement on their size shows little, and it's their changes between members that test them. The runs have a frozen core, and on our test molecules r²SCAN's 2p shifts of Al, Si, P and S were on average 6 to 7% larger than all-electron PySCF's, by up to 0.6 eV, and some metals' were off by as large a share or more. A small shift whose initial- and final-state parts nearly cancel can be off by a larger one. A member with unlike atoms of an element gives the sort that its note names. Unless the quantity names an element, that atom can be of another element from one member to the next, as the one that binds comes first. Outside metals each face has its own zero, its vacuum level, so a change of binding energy between faces includes that of their potentials, and spectra wouldn't show it as it stands. Members can differ in their site and coverage, and their own records have the known errors."], "members": [{"member": "Cl (monomer)", "note": "2p3/2 of Al in AlCl2, bonded to 2 Cl, and to 2 O of the surface; its sort is unchecked against measurements", "r²SCAN": 79.91, "HSE06": 79.9, "PBEsol": 79.69}, {"member": "Me (monomer)", "note": "2p3/2 of Al in C2H6Al, bonded to 2 C, and to 2 O of the surface; its own record has a doubt; its sort is unchecked against measurements", "r²SCAN": 78.13, "HSE06": 78.1, "PBEsol": 78.01}], "agreement": {"margin": 0.1, "all methods": {"on_each_member's_sign": {"agree": 2, "disagree": 0}, "on_each_pair's_order": {"agree": 1, "disagree": 0}}, "HSE06 against r²SCAN": {"on_each_member's_sign": {"agree": 2, "disagree": 0}, "on_each_pair's_order": {"agree": 1, "disagree": 0}, "mean_difference": -0.02, "mean_absolute_difference_as_percent_of_the_mean_size": 0.0, "mean_absolute_difference_in_changes_between_members_as_percent_of_their_mean_size": 1.1}, "PBEsol against r²SCAN": {"on_each_member's_sign": {"agree": 2, "disagree": 0}, "on_each_pair's_order": {"agree": 1, "disagree": 0}, "mean_difference": -0.17, "mean_absolute_difference_as_percent_of_the_mean_size": 0.2, "mean_absolute_difference_in_changes_between_members_as_percent_of_their_mean_size": 5.6}}}, {"quantity": "shift from the substrate's own line, of a surface atom that the species has changed, in eV", "methods_and_checks": ["Plane-wave PAW DFT in VASP 6.6.1, as the difference of total energies with and without a core hole, corrected on a surface for the hole's periodic images. Each functional takes the same structure, which r²SCAN+rVV10 in our DFT code relaxed, mostly from a learned potential's proposal. Each element's binding energies are tied to one measured line, so the functionals' agreement on their size shows little, and it's their changes between members that test them. The runs have a frozen core, and on our test molecules r²SCAN's 2p shifts of Al, Si, P and S were on average 6 to 7% larger than all-electron PySCF's, by up to 0.6 eV, and some metals' were off by as large a share or more. A small shift whose initial- and final-state parts nearly cancel can be off by a larger one. A member with unlike atoms of an element gives the sort that its note names. Unless the quantity names an element, that atom can be of another element from one member to the next, as the one that binds comes first. Outside metals each face has its own zero, its vacuum level, so a change of binding energy between faces includes that of their potentials, and spectra wouldn't show it as it stands. Members can differ in their site and coverage, and their own records have the known errors."], "members": [{"member": "Cl (monomer)", "note": "1s of surface O bonded to Ti, and to Al of the species; its sort is unchecked against measurements", "r²SCAN": 0.01, "HSE06": -0.07, "PBEsol": 0.03}, {"member": "Me (monomer)", "note": "1s of surface O bonded to Ti, and to Al of the species; its own record has a doubt; its sort is unchecked against measurements", "r²SCAN": -0.05, "HSE06": -0.15, "PBEsol": -0.01}], "agreement": {"margin": 0.1, "all methods": {"on_each_member's_sign": {"agree": 0, "disagree": 0, "too_close_to_tell": 2}, "on_each_pair's_order": {"agree": 0, "disagree": 0, "too_close_to_tell": 1}}, "HSE06 against r²SCAN": {"on_each_member's_sign": {"agree": 0, "disagree": 0, "too_close_to_tell": 2}, "on_each_pair's_order": {"agree": 0, "disagree": 0, "too_close_to_tell": 1}, "mean_difference": -0.09, "mean_absolute_difference_as_percent_of_the_mean_size": null, "mean_absolute_difference_in_changes_between_members_as_percent_of_their_mean_size": null}, "PBEsol against r²SCAN": {"on_each_member's_sign": {"agree": 0, "disagree": 0, "too_close_to_tell": 2}, "on_each_pair's_order": {"agree": 0, "disagree": 0, "too_close_to_tell": 1}, "mean_difference": 0.03, "mean_absolute_difference_as_percent_of_the_mean_size": null, "mean_absolute_difference_in_changes_between_members_as_percent_of_their_mean_size": null}}}]}